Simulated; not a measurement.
{"formula": "Cu6TaNbS8", "space_group": "P-4m2", "property": "surface energy and band edges", "of": {"face": "(1 1 0)", "termination": "half a plane of Cu, with 4 S at 1.41 Å beneath it as cut"}, "method": {"name": "r²SCAN on a slab, with HSE06 for the band edges that are marked so", "program": "dft", "known_error": "In our tests on ten faces, ionisation energies were on average 0.4 eV off in HSE06 and 0.8 in r²SCAN, and up to 1.1 and 1.7 too low (MgO), and seven faces' affinities 0.3 and 0.4 eV off on average, and up to 0.9 and 1.2; the surface energy is untested."}, "notes": ["The band edges are the crystal's own, and leave out the face's states in the gap.", "The cut leaves half of one plane on each side, and a face that ends in a whole plane can have very different values.", "The cut breaks 6.6 Cu–S (2.35 to 2.36 Å) bonds per nm², besides 1.7 Cu–Nb (2.74 Å) and 1.7 Cu–Ta (2.75 Å) contacts, for the two new faces together.", "The slab is bare and stoichiometric. A learned potential (PET-OMat) chose its cut and starting positions, from which r²SCAN relaxed it, with its middle held. A reconstruction may have been missed.", "The values leave out spin–orbit coupling.", "The remaining notes are on the crystal's structure and ground state.", "r²SCAN puts Cu's and Ag's filled d levels too high, so such a compound's gap is typically 0.6 to 1.1 eV too narrow, and can close."], "values": {"surface_energy_J_per_m2": 0.5, "ionisation_energy_eV": 4.76, "electron_affinity_eV": 2.88, "ionisation_energy_hse06_eV": 5.27, "electron_affinity_hse06_eV": 2.59, "gap_at_face_eV": 1.59, "empty_surface_states_below_conduction_bottom_eV": 0.29, "tensile_surface_stress_averaged_over_directions_N_per_m": -0.1, "outer_atoms_move_out_from_slab_middle_A": {"Cu": -0.27}}, "structure": {"cell": {"a": 7.763, "c": 5.489}, "sites": [["Cu", "1a", 0, 0, 0], ["Cu", "1b", 0.5, 0.5, 0], ["Cu", "4i", 0.2495, 0.2495, 0.5], ["Ta", "1c", 0.5, 0.5, 0.5], ["Nb", "1d", 0, 0, 0.5], ["S", "4j", 0.243, 0, 0.2569], ["S", "4k", 0.2574, 0.5, 0.2575]], "relaxed_in": "r²SCAN", "starting_structure": "a calculated one from the Materials Project", "slab": {"atoms": 96, "thickness_A": 16.5, "surface_cell": {"a": 10.98, "b": 10.98, "gamma": 90.0}}}, "ground_state": {"method": "r²SCAN", "program": "dft", "energy_above_hull_meV_per_atom": 0, "magnetic_order": "none"}, "run_times": {"this_property": ["The learned potential PET-OMat, first guess at the structure, which DFT may not use (16 atoms): 12 s on 4 vCPUs (AMD EPYC).", "The learned potential PET-OMat, screening and relaxations of candidate slabs, 3 runs (at most 128 atoms): from 65 s (1 face) to 7.0 min (12 faces) on 16 vCPUs (AMD EPYC), summing to 9.7 min.", "r²SCAN relaxation in a fixed cell, 6 runs (cell with vacuum): from 24 s (32 atoms, 9 k-points, 4 steps) to 74 s (96 atoms, 4 k-points, 5 steps) on 16 vCPUs (AMD EPYC), summing to 4.1 min.", "r²SCAN single point, 8 runs (cell with vacuum): from 18 s (48 atoms, 9 k-points) to 42 s (96 atoms, 4 k-points) on 16 vCPUs (AMD EPYC), summing to 3.6 min.", "r²SCAN single point, 6 runs: from 14 s (16 atoms, 45 k-points) to 38 s (32 atoms, 6 k-points, cell with vacuum) on 4 vCPUs (AMD EPYC), summing to 3.0 min.", "r²SCAN single point with band energies, 3 runs (cell with vacuum): from 50 s (48 atoms, 9 k-points, bands at 16 k-points) to 2.9 min (96 atoms, 4 k-points, bands at 12 k-points) on 16 vCPUs (AMD EPYC), summing to 5.1 min.", "r²SCAN single point with band energies, 2 runs (16 atoms, bands at 1 k-point): 14 s (36 k-points) and 15 s (45 k-points) on 4 vCPUs (AMD EPYC).", "HSE06 single point with band energies (16 atoms, 45 k-points, bands at 4 k-points): 34 s on 16 vCPUs (AMD EPYC).", "HSE06 single point, 3 runs (cell with vacuum): from 45 s (32 atoms, 4 k-points) to 3.6 min (64 atoms, 4 k-points) on 16 vCPUs (AMD EPYC), summing to 5.5 min.", "Together these used 7.9 vCPU-hours.", "These runs were for 3 cuts of its faces together."]}}